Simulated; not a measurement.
{"material": "amorphous Hf₅₆Ta₂₃Y₂₁ oxide", "family": "amorphous high-κ oxides", "design": {"base": "Hf", "second": "Ta", "second_percent": 23, "third": "Y", "third_percent": 21, "fourth": null, "fourth_percent": 0, "nitrogen": 0}, "nominal_atomic_percent": {"Hf": 18.6, "O": 66.78, "Ta": 7.64, "Y": 6.98}, "method": "One cell of this glass, which learned potentials quenched from the melt and DFT then relaxed. One cell's values scatter about the glass's. Springs kept the hot anions from pairing. So fast a quench leaves more disorder than a real glass has, and the composition may really crystallise or unmix. VASP then calculated the cells in r²SCAN+rVV10 at one k-point, without spin. A cell counts as relaxed if no force is over 0.15 eV/Å. A learned potential proposes how the ions follow a strain or a field, and directions in which it slides are pinned. That can leave one cell's modulus a fifth too high. The moduli are Voigt's averages, an upper bound. Neighbours are counted within 1.32 times the cation's usual distance to its three nearest anions, and their means are over the cations. The mean bond length averages each kind of bond's median. The formation energy is from the elements' crystals and molecules, whose runs had their own cutoff and k-meshes, with no correction. The electrons' responses are plain r²SCAN's. The spectrum is of independent electrons on a finer mesh, with the empty bands raised by HSE06's shift. Tauc's line is fitted where α is 30,000 to 200,000 per cm, and no gap is given where it ends well below the cells' lowest transitions. The index is at 633 nm, from ε∞ in a finite field, with that spectrum's dispersion.", "check_against_measurements": {"summary": "Against measurements on dense films and bulk glasses of oxides and oxynitrides, this method's mean error, and its root-mean-square error in a change, were: density 1% low and 5% (45 cases); Young's modulus 18% low and 21% (29 cases); index 1% high and 3% (34 cases); dielectric constant κ 3% low and 37% (76 cases); Tauc gap 13% low and 23% (31 cases, and 1 with no value). Over amorphous materials of all sorts, they were 1% high and 2% for 50 bond lengths, and 1% high and 13% for 53 coordination numbers. No formation energy or thermal conductivity was compared.", "properties": {"density": {"bar": "met", "least_change_taken_as_resolved": "12%"}, "Young's modulus": {"bar": "missed, with an error in a change of 21% (23% among films), against a bar of 11% and 64% for predicting no change", "least_change_taken_as_resolved": "26%"}, "refractive index": {"bar": "missed, with an error in a change of 4.1% among films, against a bar of 3.5% and 19% for predicting no change", "least_change_taken_as_resolved": "7%"}, "dielectric constant κ": {"bar": "missed, with an error in a change of 37% (45% among films), against a bar of 15% and 90% for predicting no change", "least_change_taken_as_resolved": "57%"}, "Tauc gap": {"bar": "missed, with an error in a change of 23%, against a bar of 9% and 39% for predicting no change", "least_change_taken_as_resolved": "26%"}, "mean bond length": {"bar": "missed, with an error in a change of 2.7% among films, against a bar of 2% and 22% for predicting no change", "least_change_taken_as_resolved": "4%"}, "mean coordination number": {"bar": "missed, with an error in a change of 13% (15% among films), against a bar of 10% and 69% for predicting no change", "least_change_taken_as_resolved": "17%"}}}, "atoms_in_the_cell": {"Hf": 19, "O": 66, "Ta": 7, "Y": 7}, "density_g_per_cm3": 7.993, "youngs_modulus_gpa": 121.676, "mean_coordination": 6.303, "mean_bond_length_angstrom": 2.134, "formation_energy_ev_per_atom": -3.594, "static_dielectric_constant": 17.787, "refractive_index": 2.044, "tauc_gap_ev": 5.054, "bulk_modulus_gpa": 102.0, "shear_modulus_gpa": 46.756, "electronic_dielectric_constant": 4.048, "hse06_gap_between_levels_at_gamma_ev": 4.942, "failures": [], "structure_from_the_learned_potential": {"cubic_cell_side_angstrom": 10.97, "positions_angstrom": {"Hf": [[8.455, 9.822, 3.983], [2.492, 3.476, 6.766], [4.93, 1.16, 8.687], [5.947, 8.912, 6.201], [3.084, 9.146, 7.952], [4.006, 4.744, 3.865], [10.95, 5.168, 1.197], [0.651, 7.813, 10.115], [4.571, 2.418, 0.741], [7.086, 4.86, 1.898], [4.671, 6.075, 7.208], [7.482, 0.931, 6.928], [3.23, 9.847, 0.231], [6.517, 8.438, 9.46], [6.887, 10.926, 0.895], [5.332, 8.01, 1.994], [9.423, 10.755, 9.925], [7.432, 3.507, 4.8], [8.6, 7.569, 1.142]], "O": [[9.57, 9.543, 0.791], [6.1, 6.407, 1.069], [9.979, 0.032, 3.3], [3.834, 0.824, 4.307], [0.618, 0.71, 1.65], [10.791, 3.256, 0.737], [0.237, 6.93, 8.23], [7.872, 8.094, 5.141], [7.905, 7.352, 10.246], [4.156, 6.62, 3.063], [7.411, 10.056, 10.071], [1.367, 5.728, 10.525], [5.412, 9.384, 3.893], [8.849, 10.967, 7.954], [1.477, 0.305, 4.503], [7.499, 0.384, 2.955], [10.494, 7.187, 5.696], [0.023, 2.732, 3.799], [5.129, 8.933, 0.042], [8.68, 2.202, 5.824], [8.183, 3.355, 3.014], [5.32, 0.834, 2.08], [3.579, 9.037, 2.019], [1.593, 4.678, 2.447], [2.827, 3.6, 0.348], [10.351, 5.565, 3.306], [2.43, 3.384, 4.595], [9.594, 8.379, 3.066], [8.462, 1.063, 0.401], [8.86, 5.318, 0.959], [6.384, 5.327, 7.587], [10.375, 9.09, 9.222], [3.747, 1.785, 7.024], [3.513, 10.711, 9.219], [6.023, 4.6, 3.727], [5.916, 10.714, 7.653], [1.995, 6.055, 4.715], [4.451, 3.01, 9.557], [3.035, 0.904, 0.74], [4.047, 3.171, 2.571], [2.574, 5.427, 7.715], [6.264, 3.576, 0.593], [1.31, 1.863, 6.512], [9.595, 10.128, 5.603], [1.915, 3.291, 8.816], [5.592, 0.939, 10.606], [6.978, 10.568, 5.359], [6.655, 2.283, 8.159], [7.39, 8.439, 7.62], [10.825, 1.004, 9.537], [7.152, 9.0, 1.814], [1.642, 10.303, 7.12], [0.614, 4.521, 6.185], [2.562, 8.28, 9.691], [2.355, 7.783, 6.547], [8.418, 5.22, 5.331], [1.243, 9.405, 0.488], [1.209, 8.868, 3.227], [4.893, 8.108, 8.041], [4.454, 5.592, 9.426], [4.991, 7.257, 5.611], [3.964, 9.878, 6.122], [7.84, 6.578, 2.905], [6.159, 1.931, 5.055], [4.19, 4.518, 5.935], [10.614, 7.165, 0.764]], "Ta": [[1.061, 6.409, 6.63], [2.821, 4.669, 9.779], [8.99, 6.712, 4.416], [0.779, 4.483, 4.133], [2.648, 0.459, 5.979], [0.093, 9.789, 2.107], [5.657, 0.409, 3.926]], "Y": [[2.25, 1.729, 2.958], [6.314, 4.173, 9.353], [9.582, 1.905, 2.073], [9.504, 8.727, 7.231], [1.262, 1.946, 10.632], [10.569, 1.099, 5.433], [3.036, 8.142, 4.225]]}}, "structure_relaxed_by_dft": {"cubic_cell_side_angstrom": 10.96, "positions_angstrom": {"Hf": [[8.413, 9.802, 3.95], [2.494, 3.448, 6.765], [4.922, 1.172, 8.67], [5.948, 8.898, 6.184], [3.081, 9.149, 7.945], [3.986, 4.743, 3.869], [0.004, 5.173, 1.203], [0.667, 7.805, 10.127], [4.567, 2.425, 0.743], [7.08, 4.854, 1.916], [4.648, 6.074, 7.201], [7.479, 0.917, 6.919], [3.228, 9.848, 0.23], [6.504, 8.42, 9.443], [6.869, 10.904, 0.878], [5.329, 8.025, 2.011], [9.418, 10.741, 9.919], [7.41, 3.53, 4.817], [8.563, 7.533, 1.135]], "O": [[9.551, 9.518, 0.799], [6.163, 6.452, 1.065], [9.948, 0.026, 3.297], [3.817, 0.816, 4.281], [0.595, 0.713, 1.64], [10.778, 3.262, 0.749], [0.264, 6.912, 8.252], [7.858, 8.09, 5.143], [7.905, 7.333, 10.211], [4.156, 6.615, 3.05], [7.417, 10.028, 10.06], [1.389, 5.719, 10.536], [5.431, 9.371, 3.877], [8.84, 10.953, 7.956], [1.46, 0.3, 4.465], [7.48, 0.397, 2.94], [10.499, 7.184, 5.705], [0.014, 2.721, 3.796], [5.161, 8.989, 0.067], [8.655, 2.193, 5.802], [8.164, 3.362, 3.029], [5.315, 0.854, 2.06], [3.562, 9.026, 2.019], [1.602, 4.667, 2.453], [2.825, 3.587, 0.359], [10.353, 5.575, 3.317], [2.426, 3.374, 4.588], [9.581, 8.354, 3.067], [8.456, 1.048, 0.399], [8.859, 5.317, 0.988], [6.378, 5.336, 7.561], [10.378, 9.076, 9.231], [3.741, 1.763, 7.002], [3.497, 10.721, 9.206], [6.012, 4.613, 3.734], [5.904, 10.701, 7.647], [2.009, 6.034, 4.725], [4.443, 3.027, 9.54], [3.029, 0.909, 0.745], [4.052, 3.177, 2.573], [2.585, 5.404, 7.716], [6.247, 3.605, 0.584], [1.304, 1.848, 6.483], [9.55, 10.117, 5.593], [1.917, 3.275, 8.805], [5.593, 0.951, 10.577], [6.957, 10.57, 5.344], [6.653, 2.281, 8.14], [7.387, 8.456, 7.614], [10.819, 1.004, 9.511], [7.168, 8.997, 1.85], [1.624, 10.262, 7.082], [0.621, 4.513, 6.185], [2.581, 8.288, 9.693], [2.391, 7.753, 6.561], [8.431, 5.215, 5.342], [1.244, 9.4, 0.496], [1.192, 8.836, 3.222], [4.886, 8.101, 8.031], [4.472, 5.597, 9.416], [4.986, 7.244, 5.6], [3.964, 9.863, 6.106], [7.821, 6.564, 2.928], [6.135, 1.94, 5.038], [4.178, 4.503, 5.933], [10.596, 7.161, 0.77]], "Ta": [[1.072, 6.4, 6.645], [2.843, 4.656, 9.767], [8.995, 6.715, 4.414], [0.773, 4.468, 4.146], [2.636, 0.445, 5.944], [0.073, 9.769, 2.104], [5.651, 0.43, 3.915]], "Y": [[2.228, 1.741, 2.939], [6.347, 4.174, 9.325], [9.557, 1.904, 2.077], [9.503, 8.728, 7.229], [1.247, 1.943, 10.623], [10.541, 1.08, 5.412], [3.016, 8.125, 4.216]]}}, "run_times": ["melt and quench on the learned potential PET-MAD-S 1.6 (with VASP's single points, to correct its pressure), 6 runs (96 to 102 atoms): 3,623 to 5,974 s each on 4 vCPUs (Intel Xeon).", "r²SCAN+rVV10 relaxation in VASP, 6 runs (96 to 102 atoms): 300 to 687 s each on 16 vCPUs (AMD EPYC, Intel Xeon).", "r²SCAN response to a field in VASP, 4 runs (97 to 102 atoms): 951 to 2,347 s each on 16 vCPUs (AMD EPYC, Intel Xeon).", "r²SCAN+rVV10 force constants in VASP, 4 runs (97 to 102 atoms): 573 to 809 s each on 16 vCPUs (AMD EPYC).", "r²SCAN+rVV10 elastic constants in VASP, 6 runs (96 to 102 atoms): 929 to 1,667 s each on 16 vCPUs (AMD EPYC, Intel Xeon).", "HSE06 levels in VASP, 4 runs (97 to 102 atoms): 278 to 382 s each on 16 vCPUs (AMD EPYC).", "r²SCAN optical spectrum in VASP, 4 runs (97 to 102 atoms): 743 to 1,313 s each on 16 vCPUs (AMD EPYC, Intel Xeon)."]}